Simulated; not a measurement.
{"formula": "K4FeP2S8", "space_group": "P-1", "property": "band gap", "method": {"name": "HSE06, without phonons or spin–orbit coupling", "program": "dft", "known_error": "In our tests on 44 magnetic insulators of 3d metals, HSE06 missed the measured gap, mostly an edge of absorption, by 0.7 eV on average, and was usually too wide."}, "notes": ["The least direct gap is taken within one spin.", "HSE06 can open a false gap in a magnetic chalcogenide, pnictide or intermetallic compound of V, Cr, Fe, Co or Ni that is really a metal, or make a real gap far too wide: in one of our tests three times the measured one.", "Excitations within a partly filled d shell can absorb light far below this gap.", "Coordinates of k are in the reciprocal axes of the conventional cell.", "The remaining notes are on the crystal's structure and ground state.", "r²SCAN+rVV10 can choose the wrong magnetic order, or give one to a crystal that really has none."], "caution": "The crystal's structure or ground state is in some doubt; see the notes after the results.", "values": {"band_gap_eV": 3.11, "gap_type": "between opposite spins", "valence_top_at": "zone-boundary point k = (0.5, 0, 0.5)", "conduction_bottom_at": "zone-boundary point k = (0.5, 0, 0)", "least_direct_gap_eV": 3.47, "least_direct_gap_at": "zone-boundary point k = (0.5, 0, 0)"}, "structure": {"cell": {"a": 6.369, "b": 6.899, "c": 8.867, "alpha": 87.44, "beta": 79.42, "gamma": 82.73}, "sites": [["K", "2i", 0.2694, 0.771, 0.5036], ["K", "2i", 0.2952, 0.3304, 0.1346], ["Fe", "1a", 0, 0, 0], ["P", "2i", 0.1681, 0.2641, 0.7333], ["S", "2i", 0.1424, 0.8001, 0.1714], ["S", "2i", 0.2271, 0.5213, 0.8048], ["S", "2i", 0.231, 0.245, 0.5021], ["S", "2i", 0.3187, 0.0325, 0.8499]], "relaxed_in": "r²SCAN+rVV10", "starting_structure": "a calculated one from the Open Quantum Materials Database"}, "ground_state": {"method": "r²SCAN+rVV10", "program": "dft", "energy_above_hull_meV_per_atom": 39, "band_gap_eV": 1.5, "magnetic_order": "ferromagnetic", "kind_of_order_is_decided_in_this_method": false}, "notes_on_the_results": {"notes": ["The valence top is in the minority spin, and the conduction bottom in the other.", "The remaining notes are on the crystal's structure and ground state.", "The magnetic order is undecided, since the lowest states are too close to rank with confidence.", "The gap depends on the order: in r²SCAN+rVV10 and on the same k-points, another state, with opposed spins and no net moment, has a gap that is 0.08 eV wider."]}, "run_times": {"this_property": ["HSE06 single point with band energies (15 atoms, 24 k-points, bands at 4 k-points, spin-polarised): 47 s on 16 vCPUs (Intel Xeon)."]}}